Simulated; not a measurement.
{"formula": "Bi2Ga4O9", "space_group": "Pbam", "property": "relaxed structure and ground state", "method": {"name": "vdW-DF-cx", "program": "VASP 6.6.1", "in_general": "The crystal is relaxed with density functional theory in VASP, a plane-wave PAW code, using vdW-DF-cx, a nonlocal van der Waals functional, with spin. DFT starts from a learned potential's guess (PET-MAD or PET-OMat) where that lies near the starting structure, and from the starting structure too where the guess goes far. A few collinear magnetic orders are tried wherever a moment survives, and the relaxation keeps the starting symmetry unless such an order lowers it. All this is at 0 K, for perfectly ordered crystals, without zero-point energy, spin–orbit coupling or a Hubbard U. VASP gives the energies, forces and stresses, and our own optimiser moves the atoms and the cell, with the stress corrected for the finite cutoff.", "caveats": ["Spin–orbit coupling, which is left out, may narrow this gap. In our tests on 266 insulators with bismuth, pooled over methods from PBE and r²SCAN to hybrids and G₀W₀, it took 0.45 eV off the gap in the median, and up to 1.7."]}, "values": {"volume_Å3_per_atom": 13.08, "density_g_per_cm3": 7.12, "formation_energy_eV_per_atom": -1.733, "band_gap_eV": 2.85, "least_direct_gap_eV": 2.87, "magnetic_order": "none"}, "structure": {"cell": {"a": 7.912, "b": 8.354, "c": 5.935}, "sites": [["Bi", "4g", 0.1692, 0.3296, 0], ["Ga", "4e", 0, 0, 0.2572], ["Ga", "4h", 0.1483, 0.6655, 0.5], ["O", "2d", 0, 0.5, 0.5], ["O", "4g", 0.151, 0.0674, 0], ["O", "4h", 0.1305, 0.0953, 0.5], ["O", "8i", 0.1292, 0.7924, 0.2404]], "relaxed_in": "vdW-DF-cx", "starting_structure": "a measured one from the Crystallography Open Database", "before_relaxation": {"space_group": "Pbam", "cell": {"a": 7.93, "b": 8.305, "c": 5.898}, "sites": [["Bi", "4g", 0.1744, 0.3284, 0], ["Ga", "4e", 0, 0, 0.2588], ["Ga", "4h", 0.1482, 0.6622, 0.5], ["O", "2d", 0, 0.5, 0.5], ["O", "4g", 0.1471, 0.0722, 0], ["O", "4h", 0.1341, 0.0935, 0.5], ["O", "8i", 0.1305, 0.7922, 0.2432]]}}, "measured": ["Measured at 300 K: a = 7.930 Å, b = 8.305 Å and c = 5.898 Å (Liu et al., Inorganic Chemistry, 2015; COD 4342602). The relaxed volume is 1.0% larger. In the measured cell, the relaxed fractional coordinates put every atom within 0.05 Å of its measured place."], "notes_on_the_results": {"notes": ["Relaxed Bi₂Ga₄O₉: space group Pbam, 30 atoms in the primitive cell, 13.08 Å³ per atom, 7.12 g/cm³", "Neighbours: Bi has 6 O (4 at 2.16 to 2.44 and 2 at 2.94 Å). Ga1 has 6 O (2 at 1.94 and 4 at 2.02 Å) [GaO₆ octahedron, angles 82 to 98°]. Ga2 has 4 O (1 at 1.81, 1 at 1.85 and 2 at 1.88 Å) [GaO₄ tetrahedron, angles 105 to 112°]. O1 has 2 Ga at 1.81 Å (180° apart). O2 has 2 Ga at 2.02 Å and 2 Bi at 2.20 and 2.44 Å. O3 has 3 Ga (1 at 1.85 and 2 at 1.94 Å). O4 has 2 Ga at 1.88 and 2.02 Å and 2 Bi at 2.16 and 2.94 Å. The shortest Ga–Ga distance is 2.88 Å, Bi–Ga 3.35 Å and Bi–Bi 3.91 Å.", "Formation energy: −1.733 eV per atom, from rhombohedral Bi (space group R-3m), α-Ga (space group Cmce) and O₂ molecules.", "Magnetism: no moments survive from a start with parallel spins.", "Band gap (vdW-DF-cx): 2.85 eV, indirect, from a point near k = (0, 0.22, 0) to the zone-boundary point k = (0, 0, 0.5). The least direct gap is 2.87 eV, at the zone-boundary point k = (0, 0, 0.5). Spin–orbit coupling, which is left out, may narrow this gap. In our tests on 266 insulators with bismuth, pooled over methods from PBE and r²SCAN to hybrids and G₀W₀, it took 0.45 eV off the gap in the median, and up to 1.7. Here k is in the reciprocal axes of the conventional cell."]}, "run_times": {"this_calculation": ["VASP, vdW-DF-cx single point, 2 runs (30 atoms): 1.8 min (3×3×3 k-mesh, spin-polarised, light settings) and 3.6 min (48 k-points) on 32 vCPUs (AMD EPYC).", "The learned potential PET-OMat, finite-difference Hessian to precondition DFT's relaxation (30 atoms): 13 s on 4 vCPUs (AMD EPYC).", "VASP, vdW-DF-cx relaxation (30 atoms, 3×3×3 k-mesh, 4 steps): 6.2 min on 32 vCPUs (AMD EPYC).", "VASP, vdW-DF-cx single point with band energies (30 atoms, 24 k-points, bands at 88 k-points): 9.1 min on 32 vCPUs (AMD EPYC).", "Together these used 11 vCPU-hours."]}}